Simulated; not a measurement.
{"what": "The passage of one Zr atom through monolayer 1H-WS₂ with two neighbouring S vacancies in the upper face.", "series": ["Metals through monolayer 1H-WS₂ with two neighbouring S vacancies in the upper face (the metal changes)", "Zr through openings in monolayer 1H-WS₂ (the opening changes)"], "method": "Plane-wave PAW DFT in our DFT code, with a smooth cutoff about 330 eV, Gaussian smearing of 0.01 eV, a dipole correction and a search for lower electronic states at each minimum and top. Structures, and every value that names no other method, are from r²SCAN+rVV10 on Γ alone, at its own lattice constant. The values of HSE06+rVV10, rev-vdW-DF2, RPBE are single points at those structures, and not their own minima or saddles. HSE06's rVV10 has our DFT code's own fitted damping. RPBE has no dispersion. Each value under energies includes the change that r²SCAN+rVV10 gave on a Γ-centred 3×3 k-mesh. The periodic cell is neutral, with one guest, and the sheet free-standing, with no substrate, metal film or field. Energies are static, with no zero-point or thermal terms, and with collinear spin and no spin–orbit coupling.", "search": "The learned potential PET-MAD-S 1.6 proposed the structures: it dropped the atom on up to ten spots of each face (or of one, where they're alike) and put it at 16 random places in the sheet, all within 2.3 Å of the defect's middle, and relaxed 14 ways through, of which 1 had its minima relaxed in DFT. The minima and tops given here were then relaxed in r²SCAN+rVV10, with every atom free and the cell fixed, the tops by a climbing elastic band. The atom was also dropped into the widest channel in r²SCAN+rVV10 itself. The path is the lowest over all those hops, which may be joined through copies by symmetry. Hops that looked far lower than the highest weren't climbed. No path was tried on which the atom stays behind in place of one of the sheet's, so a lower route may exist.", "lab_check": "The barriers are unchecked, as we found no measured one for a metal's passage through a known opening. Against related measurements, mostly on supported sheets or bulk crystals, r²SCAN+rVV10 missed two of our marks. Taking a top under the free atom's energy plus 0.3 eV as passable, it gave 4 of 5 reported outcomes (3 of them inferred with DFT's help), but not the only one that was blocked, Au at bilayer silica. For K on graphene it gave a binding 46% (0.46 eV) stronger, and a height just over 7% lower, than those on graphite, against marks of 25% and 7%. It met our marks on 6 bond lengths in graphene's holes (1.2% off on average; 4 are EXAFS fits of N-doped carbon powders) and on adatoms' sites and magnetism (5 of 6 right, but not Co's site).", "known_errors": "The search can miss a lower path or minimum. A second one, with other random starts and twice the effort, moved 5 of 58 random cases' barriers by over 0.1 eV: one down by 0.4 eV (53%), and four up by 8 to 14%. Another learned potential led DFT to a barrier over 0.1 eV lower in 2 of 27 (by 4 to 5%), and to such a deeper minimum in 1 of 28 (by 7% of its binding). Cells about twice as large moved 10 barriers by 0.05 eV on average (1.5% of their mean, but 45% of the smallest), and their binding energies by up to 7%, though the cases that depend most on the k-mesh weren't among them. In 4 cases VASP, on the same structures, differed by up to 0.02 eV in the barrier (at most 8%) and up to 0.13 eV in the binding energy (29% of that one).", "definitions": "A minimum counts if the guest has pulled none of the sheet's atoms from its place and lies within 3.1 Å of the defect's axis, or else only where no other was found. A landing is the lowest such one that an atom dropped from that side relaxed into, which can lie within the sheet, or at which the proposed paths stopped at over 2.1 Å from the middle on that side, if the way from there has the same top. A barrier is the path's top over that landing, so it leaves out the energy to get away again afterwards. The binding energy is the free atom's and the empty sheet's, less that of the deepest minimum that counts, which needn't lie on the path. A height is over the sheet's middle plane, as that lies about the atom. The solid metal is hcp Zr.", "empty_sheet": {"cell": "W27S52", "unstrained_lattice_constant_A": 3.17, "faces_are_alike": false, "widest_straight_channel_radius_to_the_nuclei_A": 1.66, "cell_moment_muB": {"r²SCAN+rVV10": 0.0, "HSE06+rVV10": 0.0, "rev-vdW-DF2": 0.0, "RPBE": 0.0}, "highest_filled_and_lowest_empty_level_from_the_upper_vacuum_eV": {"r²SCAN+rVV10": [-5.89, -4.6], "HSE06+rVV10": [-6.15, -4.44]}, "about": "This is the lowest form that was found from starts near the plain cut. One whose atoms have hopped to other sites could be lower.", "largest_move_as_the_opening_relaxed_A": 0.27}, "free_atom_moment_muB": {"r²SCAN+rVV10": 4.0, "HSE06+rVV10": 4.0, "rev-vdW-DF2": 2.0, "RPBE": 2.0}, "outcome": "On the way from below the atom meets a trap, out of which it has to climb about 2.8 eV in r²SCAN+rVV10, more than the barrier from that side.", "energies": {"barrier_from_above_eV": {"r²SCAN+rVV10": 4.92, "HSE06+rVV10": 4.94, "rev-vdW-DF2": 4.74, "RPBE": 5.03}, "barrier_from_below_eV": {"r²SCAN+rVV10": 1.68, "HSE06+rVV10": 1.61, "rev-vdW-DF2": 1.4, "RPBE": 1.89}, "binding_energy_eV": {"r²SCAN+rVV10": 6.44, "HSE06+rVV10": 6.86, "rev-vdW-DF2": 6.68, "RPBE": 5.74}, "top_over_the_free_atom_eV": {"r²SCAN+rVV10": -1.52, "HSE06+rVV10": -1.92, "rev-vdW-DF2": -1.94, "RPBE": -0.71}, "deepest_minimum_over_the_solid_metal_eV": {"r²SCAN+rVV10": -0.48}, "top_over_the_solid_metal_eV": {"r²SCAN+rVV10": 4.43}, "deepest_minimum_over_an_adatom_on_the_perfect_sheet_eV": {"r²SCAN+rVV10": -4.22, "HSE06+rVV10": -4.51, "rev-vdW-DF2": -4.18, "RPBE": -3.99}, "top_over_an_adatom_on_the_perfect_sheet_eV": {"r²SCAN+rVV10": 0.7, "HSE06+rVV10": 0.42, "rev-vdW-DF2": 0.56, "RPBE": 1.05}}, "agreement": {"barrier_from_above": "The 4 functionals span 0.29 eV (6% of r²SCAN+rVV10's value), and agree on the sign.", "binding_energy": "The 4 functionals span 1.12 eV (17% of r²SCAN+rVV10's value), and agree on the sign.", "top_over_the_free_atom": "The 4 functionals span 1.23 eV (81% of r²SCAN+rVV10's value), and agree on the sign."}, "rates": {"about": "log₁₀ of the passages a second of an atom at the upper landing, by Arrhenius's law with an assumed, and not calculated, attempt frequency of 10¹³ per second. It leaves out getting away on the far side, and the atom's leaving by easier ways.", "at_100_C": {"r²SCAN+rVV10": -53.4, "HSE06+rVV10": -53.7, "rev-vdW-DF2": -51.0, "RPBE": -54.9, "spread_in_decades": 3.9}, "at_400_C": {"r²SCAN+rVV10": -23.8, "HSE06+rVV10": -24.0, "rev-vdW-DF2": -22.5, "RPBE": -24.7, "spread_in_decades": 2.2}}, "landing_from_above": {"height_A": 2.05, "nearest_neighbours_A": {"W": [2.73, 2.75, 2.75], "S": [2.81, 2.9]}, "guest_hirshfeld_moment_muB": 0.0, "guest_bader_charge_e": 1.32, "largest_move_of_a_sheet_atom_A": 0.12, "cell_moment_muB": {"r²SCAN+rVV10": 0.0, "HSE06+rVV10": 0.0, "rev-vdW-DF2": 0.0, "RPBE": 0.0}, "highest_filled_and_lowest_empty_level_from_the_upper_vacuum_eV": {"r²SCAN+rVV10": [-5.32, -4.22], "HSE06+rVV10": [-5.61, -4.03]}}, "landing_from_below": {"height_A": -3.2, "nearest_neighbours_A": {"S": [2.47, 2.47, 2.47], "W": [3.17]}, "guest_hirshfeld_moment_muB": 1.59, "guest_bader_charge_e": 1.36, "largest_move_of_a_sheet_atom_A": 0.16, "cell_moment_muB": {"r²SCAN+rVV10": 2.0, "HSE06+rVV10": 2.0, "rev-vdW-DF2": 2.0, "RPBE": 2.0}, "highest_filled_and_lowest_empty_level_from_the_upper_vacuum_eV": {"r²SCAN+rVV10": [-5.05, -4.56], "HSE06+rVV10": [-5.27, -4.44]}}, "top_of_the_path": {"height_A": 0.45, "nearest_neighbours_A": {"S": [2.5, 2.67, 2.73, 2.82], "W": [2.54, 2.54, 2.86, 2.98]}, "guest_hirshfeld_moment_muB": 0.0, "guest_bader_charge_e": 1.32, "sheet_bonds_opened": ["S–W from 2.37 to 4.24 Å", "S–W from 2.38 to 3.07 Å"], "sheet_bonds_made": ["S–W from 3.99 to 2.55 Å"], "largest_move_of_a_sheet_atom_A": 1.81, "cell_moment_muB": {"r²SCAN+rVV10": 0.0, "HSE06+rVV10": 0.0, "rev-vdW-DF2": 0.0, "RPBE": 0.0}, "highest_filled_and_lowest_empty_level_from_the_upper_vacuum_eV": {"r²SCAN+rVV10": [-5.29, -4.93], "HSE06+rVV10": [-5.52, -4.8]}, "energy_of_bending_the_sheet_alone_eV": 6.41}, "path": {"about": "From above to below, in r²SCAN+rVV10, without the finer mesh. Energies count from the landing from above, and the images' include the smearing's entropy.", "steps": [{"minimum_eV": 0.0, "height_A": 2.05, "nearest_neighbours_A": {"W": [2.73, 2.75, 2.75], "S": [2.81, 2.9]}}, {"hop": "climbed", "top_eV": 4.9, "images_height_A": [2.05, 1.74, 1.38, 0.87, 0.45, 0.05, -0.2, -0.18, -0.36], "images_eV": [0.0, 1.31, 3.37, 4.2, 4.9, 4.33, 3.62, 2.26, 2.11], "images_cell_moment_muB": [0, 0, 0, 0, 0, 0, 0, 0, 0]}, {"minimum_eV": 2.11, "height_A": -0.36, "nearest_neighbours_A": {"S": [2.46, 2.46, 2.51, 2.63], "W": [2.62, 3.07, 3.12, 3.12, 3.15, 3.28, 3.33]}}, {"hop": "climbed", "top_eV": 3.72, "images_height_A": [-0.36, -0.82, -0.97, -1.55, -1.98, -2.44, -2.55, -2.83, -3.2], "images_eV": [2.11, 2.41, 3.33, 3.39, 3.31, 3.53, 3.46, 3.72, 3.24], "images_cell_moment_muB": [0.0, 0.0, 0.0, 0.0, 0.0, 0.0, 0.0, 2.0, 2.0], "its_dips_relaxed": [{"minimum_eV": 3.28, "height_A": -1.85, "nearest_neighbours_A": {"S": [2.35, 2.37, 2.46], "W": [2.56, 3.26, 3.36, 3.49]}}, {"minimum_eV": 3.33, "height_A": -2.43, "nearest_neighbours_A": {"S": [2.31, 2.41, 2.41], "W": [2.61]}}]}, {"minimum_eV": 3.24, "height_A": -3.2, "nearest_neighbours_A": {"S": [2.47, 2.47, 2.47], "W": [3.17]}}], "crosses_this_far_from_the_axis_A": 1.1}, "structures": {"about": "Cartesian positions in Å, from r²SCAN+rVV10, of the guest and of 24 of the sheet's atoms about its way.", "cell": [[14.265, 8.236, 0.0], [-14.265, 8.236, 0.0], [0.0, 0.0, 17.0]], "empty": ["W 2.26 -0.50 -0.12", "S 3.82 -1.36 1.51", "S 3.96 -1.36 -1.60", "S -3.84 1.38 1.53", "S -3.96 1.39 -1.59", "W -0.72 -0.42 -0.20", "S 0.77 -1.39 -1.75", "W -2.30 2.25 -0.09", "S -0.82 1.36 -1.75", "S -2.33 4.03 1.52", "S -2.40 4.11 -1.60", "W 0.70 2.21 -0.12", "S 2.15 1.24 1.50", "S 2.37 1.37 -1.62", "W -0.79 5.00 -0.03", "S 0.73 3.99 1.51", "S 0.80 4.10 -1.60", "W -2.32 -3.15 -0.02", "S -0.73 -4.01 1.53", "S -0.77 -4.12 -1.59", "W 0.80 -3.12 -0.10", "W -3.89 -0.43 -0.02", "S -2.17 -1.25 1.49", "S -2.35 -1.36 -1.65"], "landing_from_above": ["Zr -0.80 1.22 1.83", "W 2.28 -0.51 -0.15", "S 3.82 -1.37 1.50", "S 3.99 -1.37 -1.60", "S -3.80 1.37 1.53", "S -4.01 1.34 -1.61", "W -0.72 -0.47 -0.30", "S 0.85 -1.41 -1.83", "W -2.34 2.29 -0.19", "S -0.80 1.37 -1.82", "S -2.32 4.04 1.49", "S -2.39 4.20 -1.66", "W 0.75 2.22 -0.21", "S 2.09 1.20 1.52", "S 2.44 1.33 -1.65", "W -0.80 5.03 -0.06", "S 0.70 3.97 1.48", "S 0.80 4.17 -1.64", "W -2.32 -3.15 -0.02", "S -0.71 -4.00 1.52", "S -0.79 -4.13 -1.60", "W 0.80 -3.12 -0.13", "W -3.90 -0.46 -0.02", "S -2.14 -1.23 1.50", "S -2.43 -1.39 -1.68"], "landing_from_below": ["Zr -0.86 -0.50 -3.31", "W 2.32 -0.36 -0.18", "S 3.81 -1.31 1.48", "S 3.99 -1.35 -1.62", "S -3.86 1.36 1.55", "S -3.98 1.38 -1.59", "W -0.79 -0.46 -0.14", "S 0.81 -1.37 -1.72", "W -2.34 2.19 -0.09", "S -0.78 1.39 -1.72", "S -2.32 3.99 1.52", "S -2.39 4.10 -1.58", "W 0.84 2.19 -0.18", "S 2.24 1.29 1.52", "S 2.46 1.42 -1.71", "W -0.78 4.98 -0.03", "S 0.77 3.96 1.48", "S 0.83 4.13 -1.62", "W -2.35 -3.19 -0.01", "S -0.76 -4.02 1.55", "S -0.80 -4.14 -1.59", "W 0.73 -3.12 -0.10", "W -3.94 -0.44 -0.01", "S -2.22 -1.28 1.52", "S -2.41 -1.39 -1.62"], "top_of_the_path": ["Zr -1.25 0.54 0.55", "W 2.28 -0.46 0.04", "S 3.85 -1.42 1.57", "S 3.88 -1.35 -1.55", "S -3.74 1.47 1.50", "S -4.00 1.34 -1.60", "W -0.10 -1.70 0.93", "S 0.65 -1.44 -1.32", "W -2.44 2.62 -0.27", "S -0.84 1.55 -1.69", "S -2.36 4.25 1.43", "S -2.44 4.39 -1.81", "W 0.76 2.44 -0.17", "S 2.16 1.40 1.54", "S 2.34 1.35 -1.58", "W -0.81 5.13 -0.15", "S 0.70 4.16 1.46", "S 0.82 4.24 -1.71", "W -2.40 -3.26 0.12", "S -0.66 -4.08 1.62", "S -0.90 -4.17 -1.63", "W 0.95 -3.53 -0.25", "W -4.01 -0.48 0.11", "S -2.43 -1.47 1.85", "S -2.27 -1.29 -1.20"]}, "run_times": ["relaxation with r²SCAN+rVV10 in our DFT code (3 atoms): 5 s on 8 vCPUs (AMD EPYC).", "starting structures, relaxed by the learned potential PET-MAD-S 1.6 (79 atoms): 59 s on 4 vCPUs (AMD EPYC).", "r²SCAN+rVV10 relaxations in our DFT code, with searches for lower electronic states, 29 runs (79 to 80 atoms): 67 to 1,651 s each on 16 vCPUs (AMD EPYC, AMD EPYC 9755, Intel Xeon).", "a search for resting places and paths, by the learned potential PET-MAD-S 1.6 (80 atoms): 2,384 s on 8 vCPUs (AMD EPYC).", "r²SCAN+rVV10 climbing elastic band in our DFT code, with a search for lower electronic states at its top, 2 runs (80 atoms): 677 to 2,915 s each on 16 vCPUs (AMD EPYC 9755).", "single points in our DFT code, with searches for lower electronic states, by r²SCAN+rVV10, rev-vdW-DF2, RPBE, 5 runs (1 to 80 atoms): 140 to 682 s each on 16 vCPUs (AMD EPYC, AMD EPYC 9755, Intel Xeon).", "HSE06+rVV10 single point in our DFT code, started from r²SCAN+rVV10's, with searches for lower electronic states, 3 runs (80 atoms): 27 to 42 s each on one H100.", "single points in our DFT code, with searches for lower electronic states, by r²SCAN+rVV10 (79 atoms): 214 s on 16 vCPUs (AMD EPYC 9755).", "HSE06+rVV10 single point in our DFT code, started from r²SCAN+rVV10's, with searches for lower electronic states, 2 runs (1 to 79 atoms): 23 to 24 s each on one H200.", "r²SCAN+rVV10 single points of the free atom in our DFT code, from 2 starts of its spin, with searches for lower electronic states (1 atoms): 160 s on 8 vCPUs (Intel Xeon).", "rev-vdW-DF2 single points of the free atom in our DFT code, from 2 starts of its spin, with searches for lower electronic states (1 atoms): 64 s on 8 vCPUs (AMD EPYC).", "RPBE single points of the free atom in our DFT code, from 2 starts of its spin, with searches for lower electronic states (1 atoms): 135 s on 8 vCPUs (Intel Xeon).", "HSE06+rVV10 single points of the free atom in our DFT code, from 2 starts of its spin, with searches for lower electronic states (1 atoms): 110 s on 8 vCPUs (AMD EPYC).", "r²SCAN+rVV10 relaxation of the solid metal in our DFT code (2 atoms): 32 s on 8 vCPUs (Intel Xeon)."]}